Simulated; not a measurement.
{"film": "amorphous InGaZnO₄ of low density (5.24 g/cm³)", "defect": "one added H", "method": "Plane-wave PAW DFT in VASP 6.6.1, with the potentials In_d, Ga_d_GW, Zn, O and H, at 450 eV, in a periodic amorphous cell of about 72 metal atoms, made self-consistent at the one k-point (¼, ¼, ¼). Each run begins with a rough one in PBEsol, which in a charged cell gives a BRMIX warning, as it starts from neutral atoms. Every run is a single point at a structure that r²SCAN relaxed in our DFT code, in a cell that a learned potential had quenched. A defect's structure is a minimum from a search about one site. It needn't be the lowest there, nor its charge the stable one. The cell has one defect for about 100 O, and a uniform background cancels any charge. Its O are matched to the perfect film's by the least movement, which also names any vacant site, and a distance from the defect is from the nearest of that site and its H. The O K edge is the absorption of X-rays by one O's 1s electron, in the dipole approximation, as the mean of three polarisations. The cell is made self-consistent, without spin, with a whole 1s electron or half of one taken from that O and from the cell, in the meta-GGA r²SCAN or LAK. With that density held, the empty levels are found at four special k-points. A line's energy is its level, plus the cost in total energy of the whole hole in the same functional, plus one constant for each method, which puts crystalline ZnO's highest peak at 537.6 eV, the median of seven published spectra, which span 1.1 eV. Lines are Gaussians, 1 eV wide at half height, and there are no vibrations or excitations of a second electron. Everything is for 528 to 548 eV. The edge is where the cross-section first reaches 0.25 Mb, the mean energy is weighted by it, and a peak is a maximum that stands out by 3% of the highest. An initial-state shift is the depth of r²SCAN's 1s level with no hole, less the mean in the perfect cell. For that, the levels of the half of the atoms that lie furthest from the defect are aligned with the perfect cell's. The O is the hydroxyl's, or at a vacancy the one within 4 Å whose level the vacancy changes most, up or down. It's compared with the O at the same site of the perfect film. A film's spectrum would be the mean over all its O. The initial-state shifts aren't corrected for the charged defect's periodic images or background. In, Ga and Zn count as bonded to O within 2.65, 2.35 and 2.5 Å, and to H within 2.45, 2.2 and 2.25, and H to O within 1.3.", "film's_making": "The film is modelled by 8 cubic, periodic and stoichiometric cells of 168 atoms, with no surface and no hydrogen of their own. A learned potential cooled each from a melt, at 10 K/ps from 1,900 to 700 K, in a swollen box that it then released, which left it less dense, with wider voids. r²SCAN relaxed the cells to zero pressure, though a cube keeps a shear stress of about 1 GPa, and aged them: it put a vacancy (neutral, and +2) or a proton at each O, or a hydride beside each metal atom, relaxed, undid that and relaxed again, and kept any form that was over 0.04 eV lower with no O–O or metal–metal bond. A wider search can still find lower ones. A sputtered or ALD film isn't made so, and its structure may differ.", "known_errors": "At three sites in r²SCAN with a whole hole, a 3×3×3 mesh in place of the four k-points changed the cross-section by 1% on average, and moved the edge and peaks by at most 0.1 eV, though a faint peak can come or go. No larger cell was tried, and no second code has repeated a spectrum.", "lab_check": "Six measured peaks of crystalline β-Ga₂O₃, In₂O₃ and Mg(OH)₂ were compared with our nearest ones. On the scale that we had fixed beforehand, from the highest peaks of ZnO and MgO, r²SCAN's with a whole hole were 1.0 eV off on average, or 30% of the peaks' spacing, which misses our bar of 15%. That matched different peaks of MgO, so after seeing the spectra we set the scale here on ZnO alone. On it the miss is 0.5 eV (15%) with a whole hole in either functional, which is no fresh test. Half a hole does as well on the oxides, but gives no separate first peak in the hydroxide. The heights weren't checked, and we found no measured spectrum of a film like these or of a defect.", "series": "O K edges: added H atoms in amorphous InGaZnO₄ of low density (5.24 g/cm³)", "cell": {"name": "cell 8, site 141", "atoms_with_no_defect": "In24 Ga24 Zn24 O96", "side_Å": 13.34, "film's_density_g/cm³": 5.24}, "charge": "+1", "hydrogen_is": "a hydroxyl", "atoms_within_4_Å_of_the_defect_or_described_below,_by_their_numbers_in_this_cell,_xyz_in_Å": "H 168: 0.00 0.00 0.00; O 81: 0.95 0.19 0.15; O 150: -1.75 -0.26 -0.13; Zn 60: -1.50 1.63 0.79; Zn 63: -1.14 -1.14 -1.80; O 126: -0.81 0.73 2.39; In 7: -1.40 -1.32 1.86; In 3: 1.35 0.29 2.33; In 22: 2.23 -0.76 -1.37; In 11: 1.67 2.21 -0.38; O 86: 0.64 -1.70 2.28; O 95: 0.64 -1.59 -2.44; O 113: -0.25 3.01 0.20; O 127: 1.55 1.30 -2.30; O 99: 1.93 2.41 1.69; O 141: -1.26 0.18 -3.33; O 124: 2.80 -2.23 0.15; O 74: 3.49 0.93 -0.65; Zn 59: 1.42 -3.13 1.36; Ga 33: 0.26 1.17 -3.59; O 142: -1.62 -3.29 1.37; In 5: -3.95 -0.09 0.18; O 118: -3.38 1.83 1.02", "about_this_form": ["A wider search in r²SCAN has since found a lower form at this site and charge."], "O": "atom 81", "is": "a hydroxyl's O", "neighbours_(and_how_many_O_each_metal_has)": "In at 2.20 Å (6 O), In at 2.22 Å (6 O), In at 2.22 Å (6 O); H at 0.982 Å", "from_the_defect_Å": 0.98, "in_the_perfect_film": "In at 2.12 Å (6 O), In at 2.14 Å (5 O), In at 2.15 Å (6 O)", "moved_from_there_Å": 0.19, "initial-state_shift_in_r²SCAN_eV": 0.76, "of_which_the_change_from_the_perfect_film_eV": 1.44, "absorption_in_the_perfect_film": {"cross-section_in_Mb_at_every_0.5_eV_from_528_eV": {"r²SCAN, whole hole": "0.00 0.00 0.00 0.01 0.03 0.08 0.20 0.39 0.65 0.89 0.90 0.78 0.64 0.53 0.51 0.54 0.62 0.67 0.68 0.74 0.84 0.94 0.96 0.80 0.58 0.48 0.45 0.40 0.34 0.29 0.28 0.29 0.29 0.27 0.25 0.26 0.27 0.28 0.32 0.36 0.36", "r²SCAN, half a hole": "0.00 0.00 0.01 0.03 0.07 0.15 0.26 0.43 0.66 0.87 0.98 0.93 0.71 0.56 0.55 0.62 0.71 0.73 0.74 0.80 0.95 1.17 1.23 1.02 0.81 0.71 0.62 0.51 0.41 0.38 0.37 0.37 0.34 0.30 0.29 0.30 0.30 0.33 0.37 0.37 0.37", "LAK, whole hole": "0.00 0.00 0.00 0.01 0.03 0.09 0.21 0.39 0.65 0.86 0.84 0.75 0.62 0.52 0.50 0.54 0.62 0.65 0.64 0.70 0.78 0.88 0.94 0.78 0.55 0.46 0.45 0.41 0.35 0.29 0.29 0.29 0.29 0.27 0.25 0.26 0.26 0.28 0.32 0.35 0.35"}, "peaks_in_eV_(and_Mb)": {"r²SCAN, whole hole": "532.7 (0.93), 538.8 (0.97)", "r²SCAN, half a hole": "533.1 (0.99), 538.8 (1.24)", "LAK, whole hole": "532.7 (0.87), 538.9 (0.94)"}, "edge_eV": {"r²SCAN, whole hole": 531.14, "r²SCAN, half a hole": 530.95, "LAK, whole hole": 531.13}, "mean_energy_eV": {"r²SCAN, whole hole": 538.06, "r²SCAN, half a hole": 538.18, "LAK, whole hole": 538.09}}, "absorption_with_the_defect": {"cross-section_in_Mb_at_every_0.5_eV_from_528_eV": {"r²SCAN, whole hole": "0.00 0.00 0.00 0.00 0.00 0.00 0.00 0.00 0.01 0.03 0.12 0.29 0.50 0.68 0.84 0.87 0.82 0.75 0.66 0.65 0.83 1.18 1.45 1.38 1.11 0.95 0.83 0.65 0.53 0.49 0.50 0.49 0.43 0.36 0.33 0.33 0.30 0.27 0.26 0.25 0.26", "r²SCAN, half a hole": "0.00 0.00 0.00 0.00 0.00 0.00 0.00 0.01 0.02 0.07 0.16 0.27 0.40 0.56 0.67 0.71 0.72 0.63 0.53 0.57 0.72 0.90 1.08 1.25 1.43 1.56 1.35 1.01 0.83 0.81 0.82 0.74 0.57 0.47 0.46 0.42 0.37 0.33 0.31 0.30 0.31", "LAK, whole hole": "0.00 0.00 0.00 0.00 0.00 0.00 0.00 0.00 0.01 0.03 0.10 0.25 0.45 0.63 0.79 0.85 0.84 0.79 0.70 0.67 0.81 1.14 1.41 1.35 1.08 0.91 0.82 0.67 0.54 0.48 0.48 0.50 0.46 0.39 0.34 0.32 0.29 0.27 0.25 0.25 0.25"}, "peaks_in_eV_(and_Mb)": {"r²SCAN, whole hole": "535.3 (0.88), 539.1 (1.47)", "r²SCAN, half a hole": "535.8 (0.73), 540.5 (1.56)", "LAK, whole hole": "535.6 (0.86), 539.1 (1.43)"}, "edge_eV": {"r²SCAN, whole hole": 533.4, "r²SCAN, half a hole": 533.39, "LAK, whole hole": 533.49}, "mean_energy_eV": {"r²SCAN, whole hole": 539.48, "r²SCAN, half a hole": 540.15, "LAK, whole hole": 539.54}}, "change_from_the_perfect_film_eV": {"edge": {"r²SCAN, whole hole": 2.25, "r²SCAN, half a hole": 2.44, "LAK, whole hole": 2.36}, "mean energy": {"r²SCAN, whole hole": 1.42, "r²SCAN, half a hole": 1.97, "LAK, whole hole": 1.45}}, "run_times": ["r²SCAN ground state, with core levels and field gradients, in VASP, 2 runs (168 to 169 atoms): 448 to 573 s each on 16 vCPUs (AMD EPYC).", "r²SCAN single point with a core hole, and its absorption at that density, in VASP, 2 runs (168 to 169 atoms): 2,111 to 3,572 s each on 16 vCPUs (AMD EPYC).", "r²SCAN single point with half a core hole, and its absorption at that density, in VASP, 2 runs (168 to 169 atoms): 3,355 to 3,363 s each on 16 vCPUs (AMD EPYC, Intel Xeon).", "LAK single point with a core hole, and its absorption at that density, in VASP, 2 runs (168 to 169 atoms): 1,722 to 1,869 s each on 16 vCPUs (AMD EPYC).", "LAK ground state, with core levels and field gradients, in VASP, 2 runs (168 to 169 atoms): 772 to 899 s each on 16 vCPUs (Intel Xeon)."]}